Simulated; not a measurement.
{"formula": "MgCdSi2As4", "space_group": "I-4", "property": "point defect", "of": {"defect": "As vacancy"}, "method": {"name": "HSE06 supercell at one k-point, with the atoms held where r²SCAN left them after a search in PBEsol, and corrected for its size", "program": "VASP 6.6.1, with our DFT code for the band gap and the permittivities, and pydefect 0.10.1 for the correction", "known_error": "Seven anion vacancies' levels were 0.5 eV from measured ones on average."}, "notes": ["Charges from +3 to −3 were calculated, in a supercell of 48 atoms whose images lie 10.8 Å apart. There, at one mean-value k-point, away from Γ, VASP relaxed 20 defect structures with PBEsol, and then, with r²SCAN, the best at each charge that the defect held. A relaxation stops, often at its first step in the second functional, once it is predicted to gain under 4 meV more in the first or 8 meV in the second, and that gain is counted. One that runs out of steps may have up to 50 meV left. The size correction (after Kumagai and Oba) uses a static permittivity of 12.0 to 12.3 by axis.", "Only the nearest neighbours are listed, so longer bonds may be left out.", "The remaining notes are on the crystal's structure and ground state.", "The gap in r²SCAN is typically 20 to 30% too narrow, by our tests."], "caution": "Some of these results are doubtful; see the notes after them.", "structure": {"cell": {"a": 5.913, "c": 10.823}, "sites": [["Mg", "2a", 0, 0, 0], ["Cd", "2c", 0, 0.5, 0.25], ["Si", "2b", 0, 0, 0.5], ["Si", "2d", 0, 0.5, 0.75], ["As", "8g", 0.2114, 0.2535, 0.6229]], "relaxed_in": "r²SCAN", "starting_structure": "a calculated one from the Open Quantum Materials Database"}, "values": {"host_band_gap_eV": 1.88, "stable_charges": [3, 2, 1, 0, -1], "transition_levels": [{"charges": "+3/+2", "above_valence_band_eV": 0.13, "below_conduction_band_eV": 1.75}, {"charges": "+2/+1", "above_valence_band_eV": 0.18, "below_conduction_band_eV": 1.71}, {"charges": "+1/0", "above_valence_band_eV": 0.71, "below_conduction_band_eV": 1.18}, {"charges": "0/-1", "above_valence_band_eV": 0.81, "below_conduction_band_eV": 1.08}]}, "ground_state": {"method": "r²SCAN", "program": "our DFT code", "energy_above_hull_meV_per_atom": 0, "magnetic_order": "none"}, "notes_on_the_results": {"notes": ["VASP then ran HSE06 on seven of the defect's structures and on the perfect cell, with the atoms held. Those are the states that were stable in r²SCAN or might become so, and the hybrid hasn't tested any other charge. The valence-band top is the perfect cell's highest level, moved by r²SCAN's step from its k-point to the true top, and the gap of 1.9 eV is HSE06's by our DFT code.", "As the Fermi level rises through the gap, the defect's charge goes from +3 to +2, then +1, then 0, then −1. (+3/+2) lies 0.13 eV above the valence-band top and 1.75 eV below the conduction-band bottom. (+2/+1) lies 0.18 eV above the valence-band top and 1.71 eV below the conduction-band bottom. (+1/0) lies 0.71 eV above the valence-band top and 1.18 eV below the conduction-band bottom. (0/−1) lies 0.81 eV above the valence-band top and 1.08 eV below the conduction-band bottom.", "Counting from the valence-band top, the study from r²SCAN's energies, in the same gap, has (+3/+2) at 0.03 eV; (+2/+1) at 0.06 eV; (+1/0) at 0.65 eV; (0/−1) at 0.80 eV; (−1/−2) at 1.86 eV.", "At a charge of +3, its 2 nearest Si (at first 2.36 Å away) move about 0.6 Å outwards, its nearest Mg (at first 2.61 Å away) moves about 0.3 Å outwards, and its nearest Cd (at first 2.66 Å away) moves about 0.45 Å outwards. At a charge of +2, with one unpaired electron and 49% of the atoms' spin on one Si, its 2 nearest Si (at first 2.36 Å away) move by 0.1 to 0.5 Å outwards, its nearest Mg (at first 2.61 Å away) moves about 0.2 Å outwards, and its nearest Cd (at first 2.66 Å away) moves about 0.4 Å outwards. At a charge of +1, its 2 nearest Si (at first 2.36 Å away) move by up to 0.5 Å outwards and 0.2 Å inwards, its nearest Mg (at first 2.61 Å away) moves by under 0.05 Å on average, and its nearest Cd (at first 2.66 Å away) moves about 0.75 Å inwards. At a charge of 0, with one unpaired electron and 72% of the atoms' spin on two Si and three As, its 2 nearest Si (at first 2.36 Å away) move about 0.15 Å inwards, its nearest Mg (at first 2.61 Å away) moves about 0.85 Å inwards, and its nearest Cd (at first 2.66 Å away) moves about 0.3 Å outwards. At a charge of −1, one Mg atom nearby moves 1.1 Å towards the site, and then has 3 As at 2.83 to 3.21 Å and 2 Si at 2.85 to 2.90 Å.", "That near the valence-band top, and at so high a charge, (+3/+2) and (+2/+1) may not lie in the gap at all, given the error of the correction for the cell's size.", "The charges +2 and 0 are stable by 0.05 eV at most, which is within this method's error, so they may not all be stable."]}, "run_times": {"this_property": ["Our DFT code, r²SCAN single point (8 atoms, 4×4×4 k-mesh): 8 s on 4 vCPUs (Intel Xeon 6975P-C).", "Our DFT code, HSE06 single point with band energies (8 atoms, 4×4×4 k-mesh, bands at 4 k-points): 51 s on 16 vCPUs (Intel Xeon).", "Our DFT code, r²SCAN single point with band energies (8 atoms, 5×5×5 k-mesh, bands at 4 k-points): 10 s on 4 vCPUs (Intel Xeon Platinum 8259CL).", "Our DFT code, r²SCAN DFPT Γ-point phonons, permittivity and Born charges with their ground state (8 atoms, 75 k-points, 7×7×7 k-mesh for the density and further k-points of its own for the field's response): 2.8 min on 4 vCPUs (Intel Xeon 6975P-C).", "pydefect, finite-size charge corrections, 30 runs: 1 to 4 s each on 4 vCPUs, summing to 73 s.", "Its runs, timed or not, include those on the perfect crystal, and the semilocal search for the defect's structures."]}}